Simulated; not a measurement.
{"formula": "La2MgH8", "space_group": "Immm", "property": "electric field gradients and quadrupole couplings", "method": {"name": "r²SCAN", "program": "dft", "known_error": "In our tests on 74 crystals, 83 quadrupole couplings of various elements lay typically 10% from the measured ones, and within 25% four times in five, though small ones can be far off."}, "notes": ["The gradients are for atoms at rest. Vzz is the tensor's principal value of largest size. A coupling is the size of eQVzz/h, for the isotope's tabulated quadrupole moment Q (Stone, IAEA, INDC(NDS)-0833, 2021). A site's number counts its element's sites in the structure's order.", "Our tests had no ²H.", "The remaining notes are on the crystal's structure and ground state.", "The gap in r²SCAN is typically 20 to 30% too narrow, by our tests."], "caution": "Some of these results are doubtful; see the notes after them.", "values": {"sites": {"La": {"Vzz_1e21_V_per_m2": -4.61, "asymmetry": 0.89, "Vzz_axis": "along a", "isotope": "139La", "quadrupole_coupling_size_MHz": 22.9, "highest_NQR_line_MHz": 4.49}, "Mg": {"Vzz_1e21_V_per_m2": 2.1, "asymmetry": 0.25, "isotope": "25Mg", "quadrupole_coupling_size_MHz": 10.1, "highest_NQR_line_MHz": 2.99}, "H1": {"Vzz_1e21_V_per_m2": 0.21, "asymmetry": 0.39, "isotope": "2H", "quadrupole_coupling_size_MHz": 0.015, "highest_NQR_line_MHz": 0.012}, "H2": {"Vzz_1e21_V_per_m2": -0.154, "asymmetry": 0.33, "isotope": "2H", "quadrupole_coupling_size_MHz": 0.011, "highest_NQR_line_MHz": 0.009}, "H3": {"Vzz_1e21_V_per_m2": -0.21, "asymmetry": 0.71, "isotope": "2H", "quadrupole_coupling_size_MHz": 0.015, "highest_NQR_line_MHz": 0.014}}}, "structure": {"cell": {"a": 4.007, "b": 5.032, "c": 11.618}, "sites": [["La", "4i", 0, 0, 0.3294], ["Mg", "2a", 0, 0, 0], ["H", "4h", 0, 0.2534, 0.5], ["H", "4j", 0.5, 0, 0.2059], ["H", "8l", 0, 0.2483, 0.1324]], "relaxed_in": "r²SCAN", "starting_structure": "a calculated one from the Alexandria database"}, "ground_state": {"method": "r²SCAN", "program": "dft", "energy_above_hull_meV_per_atom": 19, "magnetic_order": "none"}, "notes_on_the_results": {"notes": ["Where the asymmetry is near 1, Vzz's sign and axis say little."]}, "run_times": {"this_property": ["r²SCAN single point with electric field gradients (11 atoms, 320 k-points): 16 s on 4 vCPUs (Intel Xeon)."]}}